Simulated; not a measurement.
{"formula": "C20H22Ag2F12O4S4", "space_group": "P-1", "property": "orbital make-up of the electronic states", "method": {"name": "r²SCAN+rVV10, with Löwdin's projections of the states", "program": "our DFT code", "known_error": "In our tests on 61 crystals, our DFT code and VASP agreed within 0.05 eV on a centre and 1 point on a share nine times in ten, but another choice of orbitals often changes a share by 10 to 60% of itself, and typically moves a centre by 0.1 eV, or by 0.3 for an early metal's d and 0.7 for a metal's p."}, "notes": ["Our DFT code projects the states on free atoms' orbitals, made orthogonal by Löwdin's method, and our own script averages over energy, so counts and shares are approximate.", "A shell's centre is the mean energy of the middle 80% of its filled states, over all its element's atoms, and its marks are the means around their 10% and 90% points. Its count includes its share of the bonds, so a formally empty shell has one too.", "Energies are from the valence-band top, and states are counted down to −12 eV. A shell may have gaps between its marks, so its centre is a mean and needn't be a level. Weight in a distant band can pull a mark far out, and the centre too.", "The shares of the highest filled and the lowest empty state are means over any states that are degenerate with them. Those within 0.3 eV can differ, since a flatter band nearby can outweigh that state.", "The rest of the states lies in shells that aren't named, such as most elements' outer s, or in no orbital, as between the atoms. Most metals' empty p shells aren't projected on, so their neighbours' counts and shares take in part of that weight.", "The remaining notes are on the crystal's structure and ground state.", "r²SCAN+rVV10 puts Cu's and Ag's filled d levels too high, so such a compound's gap is typically 0.6 to 1.1 eV too narrow, and can close."], "caution": "Some of these results are doubtful; see the notes after them.", "values": {"filled_shells": {"Ag 4d": {"electrons_per_atom": 9.9, "centre_eV": -2.21, "lower_mark_eV": -3.8, "upper_mark_eV": -0.5}, "H 1s": {"electrons_per_atom": 0.7, "centre_eV": -5.6, "lower_mark_eV": -9.8, "upper_mark_eV": -2.8}, "C 2p": {"electrons_per_atom": 2.5, "centre_eV": -5.8, "lower_mark_eV": -10.0, "upper_mark_eV": -2.3}, "O 2p": {"electrons_per_atom": 4.7, "centre_eV": -3.78, "lower_mark_eV": -7.2, "upper_mark_eV": -0.5}, "S 3p": {"electrons_per_atom": 4.0, "centre_eV": -3.09, "lower_mark_eV": -6.8, "upper_mark_eV": -0.2}, "F 2p": {"electrons_per_atom": 5.1, "centre_eV": -6.53, "lower_mark_eV": -10.0, "upper_mark_eV": -4.7}}, "shares_within_0.3_eV_of_the_valence_band_top_percent": {"S 3p": 46, "Ag 4d": 25, "O 2p": 11, "C 2p": 10, "H 1s": 4, "F 2p": 1, "the rest": 4}, "shares_within_0.3_eV_of_the_conduction_band_bottom_percent": {"C 2p": 57, "O 2p": 32, "F 2p": 5, "Ag 4d": 1, "the rest": 5}, "shares_of_the_highest_filled_state_percent": {"S 3p": 47, "Ag 4d": 23, "C 2p": 12, "O 2p": 11, "H 1s": 3, "the rest": 2}, "shares_of_the_lowest_empty_state_percent": {"C 2p": 57, "O 2p": 32, "F 2p": 5, "Ag 4d": 1, "the rest": 5}}, "structure": {"cell": {"a": 7.795, "b": 8.694, "c": 10.805, "alpha": 103.02, "beta": 96.2, "gamma": 101.74}, "sites": [["Ag", "2i", 0.1793, 0.2054, 0.0467], ["H", "2i", 0.0279, 0.9889, 0.7348], ["H", "2i", 0.1337, 0.6612, 0.071], ["H", "2i", 0.1277, 0.5764, 0.9057], ["H", "2i", 0.1256, 0.7372, 0.734], ["H", "2i", 0.2055, 0.9746, 0.6479], ["H", "2i", 0.2553, 0.4242, 0.4892], ["H", "2i", 0.3463, 0.8451, 0.7993], ["H", "2i", 0.3991, 0.5605, 0.0334], ["H", "2i", 0.4318, 0.8008, 0.2181], ["H", "2i", 0.4566, 0.6888, 0.9313], ["H", "2i", 0.4837, 0.9319, 0.1166], ["C", "2i", 0.1158, 0.6176, 0.369], ["C", "2i", 0.1691, 0.9894, 0.7437], ["C", "2i", 0.2072, 0.4837, 0.3085], ["C", "2i", 0.197, 0.6762, 0.9878], ["C", "2i", 0.2073, 0.8505, 0.7971], ["C", "2i", 0.2669, 0.3926, 0.3884], ["C", "2i", 0.341, 0.2612, 0.3425], ["C", "2i", 0.3882, 0.1674, 0.4418], ["C", "2i", 0.3928, 0.6783, 0.0156], ["C", "2i", 0.4899, 0.8135, 0.1324], ["O", "2i", 0.211, 0.4688, 0.1915], ["O", "2i", 0.3672, 0.2037, 0.2313], ["S", "2i", 0.1525, 0.8638, 0.9583], ["S", "2i", 0.2786, 0.1953, 0.8374], ["F", "2i", 0.0628, 0.4376, 0.6615], ["F", "2i", 0.1544, 0.6679, 0.498], ["F", "2i", 0.1582, 0.7483, 0.3223], ["F", "2i", 0.2393, 0.0672, 0.4574], ["F", "2i", 0.4623, 0.2638, 0.5591], ["F", "2i", 0.5, 0.0758, 0.402]], "relaxed_in": "r²SCAN+rVV10", "starting_structure": "a measured one from the Crystallography Open Database"}, "ground_state": {"method": "r²SCAN+rVV10", "program": "our DFT code", "energy_above_hull_meV_per_atom": 264, "magnetic_order": "none"}, "notes_on_the_results": {"notes": ["What a shell has below the lowest energy that is counted, as in the 2s bands of N, O and F, is left out, so its count can be short. That limit may run through a band here, so the marks and centres of C 2p may depend on it.", "The remaining notes are on the crystal's structure and ground state.", "The crystal's relaxation moved far from the starting structure.", "Its volume ends 6% smaller than in the measured structure from which it began. The calculation leaves out thermal and zero-point expansion."]}, "run_times": {"this_property": ["Our DFT code, r²SCAN+rVV10 single point with density of states (64 atoms, 36 k-points, 336-point k-mesh for the density of states): 3.2 min on 16 vCPUs (AMD EPYC)."]}}